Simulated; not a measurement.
{"formula": "TlPrTe2", "space_group": "R-3m", "property": "large polarons", "method": {"name": "r²SCAN+rVV10, by Fröhlich's model and Feynman's solution of it, from the band masses, the Born charges and the vibrations at Γ, with the response to a field in r²SCAN", "program": "our DFT code", "known_error": "In our tests on six simple semiconductors and halides, the electrons' coupling lay within 20% of the value that follows from measurements in five (listed by Devreese, arXiv:cond-mat/0004497) and was half of it in CuCl (whose measured phonon we took from memory), and holes, edges of d or f bands and compounds of Pb, Bi or Po weren't tested; none of those tests used our PAW files with 4f in the core."}, "notes": ["Spin–orbit coupling is left out. Where an edge is made of the levels of Tl or Te, other than s levels, it can change that carrier's mass severalfold, and the other values change with the mass.", "With 4f held in the core, the band edges are those of the other electrons, and the real crystal may have a 4f level between them.", "Masses are in electron masses, at the polar phonons' energy from each band edge, and α is the Fröhlich coupling. The model leaves out short-range forces, which can trap a carrier whatever its α.", "Here k is in the reciprocal vectors of the cell that is given.", "The remaining notes are on the crystal's structure and ground state.", "Pr is calculated as trivalent, with its 4f electrons held in the core, so their moment and levels are left out. Its PAW file is pslibrary's, regenerated with an added f projector that was set by agreement with VASP.", "Without spin–orbit coupling, a narrow gap in r²SCAN+rVV10 of a compound of Sb, Te, Hg or Tl can be too wide as well as too narrow.", "With spin–orbit coupling a gap in r²SCAN+rVV10 is usually too narrow, so it needn't be nearer the real one than the gap without.", "The ground state's values with spin–orbit coupling are our DFT code's without it, plus the changes that VASP finds in r²SCAN, since our DFT code can't add it with our PAW files that hold 4f electrons in the core."], "caution": "Some of these results are doubtful; see the notes after them.", "structure": {"cell": {"a": 4.561, "c": 24.214}, "sites": [["Tl", "3a", 0, 0, 0], ["Pr", "3b", 0, 0, 0.5], ["Te", "6c", 0, 0, 0.2418]], "relaxed_in": "r²SCAN+rVV10", "starting_structure": "a calculated one from the Materials Project"}, "values": {"electron_frohlich_coupling": 1.56, "electron_polaron_binding_meV": 25, "electron_polaron_mass_m_e": 0.8, "hole_frohlich_coupling": 0.827, "hole_polaron_binding_meV": 13, "hole_polaron_mass_m_e": 0.24, "mean_longitudinal_polar_phonon_meV": 16}, "ground_state": {"method": "r²SCAN+rVV10", "program": "our DFT code", "energy_above_hull_meV_per_atom": 0, "magnetic_order_without_4f_moments": "none"}, "notes_on_the_results": {"notes": ["ε∞ is 9.08 and ε₀ is 20.5, and 1/ε∞ − 1/ε₀, as a mean over directions, is 0.0614. The longitudinal polar modes that screen most lie between 9 and 20 meV.", "Electrons, at the zone-boundary point k = (0, 0.5, 1): the conductivity mass is 0.53, and α uses ⟨√m⟩² = 0.73. Summed over the polar modes, α is 1.56, and with a mean phonon of 16 meV the length √(ħ/2mω) is 18.3 Å. The polaron is bound by 25.1 meV, and its mass is 0.80. With the band's anisotropy, the coupling is taken to add to the polaron's mass as α = 2.13 would in a round band. By direction and band, the masses run from about 0.22 to 2.6 or more, so one mass stands for them only roughly.", "Holes, at the zone-boundary point k = (0, 0, 1.5): the conductivity mass is 0.21, and α uses ⟨√m⟩² = 0.21. Summed over the polar modes, α is 0.83, and with a mean phonon of 16 meV the length √(ħ/2mω) is 33.8 Å. The polaron is bound by 13.4 meV, and its mass is 0.24.", "With so narrow a calculated gap, ε∞ and a light band's mass can be far off, and the polarons' values with them.", "The remaining notes are on the crystal's structure and ground state.", "The ground state's band edges weren't searched for again with spin–orbit coupling, so its gap with that may be too wide."]}, "run_times": {"this_property": ["Our DFT code, r²SCAN+rVV10 finite-difference Γ-point phonons with their ground state (4 atoms, 108 k-points): 60 s on 16 vCPUs (AMD EPYC).", "Our DFT code, r²SCAN DFPT permittivity and Born charges with their ground state (4 atoms, 108 k-points, 864-point k-mesh for the field's response in a reduced basis, 1,176-point k-mesh for the sum of the electric susceptibility): 2.7 min on 4 vCPUs (AMD EPYC).", "Our DFT code, r²SCAN+rVV10 single point with band energies, 2 runs (4 atoms, 196 k-points): 10 s (bands at 56 k-points) and 14 s (bands at 98 k-points) on 4 vCPUs (AMD EPYC).", "Together these used 29 vCPU-minutes."]}}